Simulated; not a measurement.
{"formula": "LaGdCu2O2S2", "space_group": "P4mm", "property": "band gap and magnetic moments under pressure", "method": {"name": "r²SCAN, from cells of slightly less and more volume with the shape and atoms relaxed, at 0 K", "program": "dft", "known_error": "In our tests of r²SCAN on nine mostly stiff crystals without moments, the gap's dE/d ln V was on average 1.0 eV from the measured one and its dE/dP 7 meV per GPa, though a soft crystal's error per GPa can be many times that, and those tests say nothing of a magnet's slopes."}, "notes": ["The remaining notes are on the crystal's structure and ground state.", "r²SCAN binds monovalent Cu in oxides too weakly against divalent Cu and the metal, by about 0.1 eV for each Cu atom in our test against measurement. So it makes Cu₂O unstable against CuO and Cu, though the real one is stable.", "The gap in r²SCAN is typically 20 to 30% too narrow, by our tests.", "r²SCAN can choose the wrong magnetic order, or give one to a crystal that really has none."], "caution": "Some of these results are doubtful; see the notes after them.", "values": {"gap_slope_with_pressure_meV_per_GPa": null, "gap_slope_with_log_volume_eV": null, "least_direct_gap_slope_with_log_volume_eV": null, "log_moment_slope_with_log_volume": 0.01, "hydrostatic_bulk_modulus_GPa": 92.1}, "structure": {"cell": {"a": 3.913, "c": 8.454}, "sites": [["La", "1a", 0, 0, 0], ["Gd", "1b", 0.5, 0.5, 0.2896], ["Cu", "2c", 0.5, 0, 0.6402], ["O", "2c", 0.5, 0, 0.1549], ["S", "1a", 0, 0, 0.4798], ["S", "1b", 0.5, 0.5, 0.808]], "relaxed_in": "r²SCAN", "starting_structure": "a calculated one from the Open Quantum Materials Database"}, "ground_state": {"method": "r²SCAN", "program": "dft", "energy_above_hull_meV_per_atom": 15, "band_gap_eV": 2.01, "magnetic_order": "antiferromagnetic"}, "notes_on_the_results": {"notes": ["With 2% less and more volume (steps of 0.02 in ln V), and the shape and atoms relaxed, in the same magnetic order, the pressure changes by +1.93 and −1.76 GPa, which is a bulk modulus of 92.1 GPa. Each 1% of volume changes a by 0.26% and c by 0.49%.", "The r²SCAN gap changes by +64 meV when squeezed and by −96 meV when stretched. Those make no single slope. The squeezed side alone gives a dE/d ln V of −3.18 eV and the stretched side −4.79, and neither counts as a result.", "The least direct gap changes by +64 meV when squeezed and by −96 meV when stretched. Those make no single slope. The squeezed side alone gives a dE/d ln V of −3.18 eV and the stretched side −4.79, and neither counts as a result.", "The integral of the spin density's size, which is 0.88 μB per atom, changes by −0.02% when squeezed and by +0.02% when stretched, so d ln m/d ln V is 0.01."]}, "run_times": {"this_property": ["r²SCAN relaxation in a fixed cell, 5 runs (16 atoms, 150 k-points, spin-polarised): from 20 s (1 step) to 91 s (4 steps) on 16 vCPUs (Intel Xeon), summing to 4.0 min.", "r²SCAN single point with band energies, 3 runs (16 atoms, 150 k-points, spin-polarised): from 20 s (bands at 15 k-points) to 28 s (bands at 22 k-points) on 16 vCPUs (Intel Xeon), summing to 73 s.", "Together these used 83 vCPU-minutes."]}}